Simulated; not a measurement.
{"formula": "Cu4SeS3", "space_group": "Pmn2_1", "property": "orbital make-up of the electronic states", "method": {"name": "r²SCAN, with Löwdin's projections of the states", "program": "our DFT code", "known_error": "In our tests on 61 crystals, our DFT code and VASP agreed within 0.05 eV on a centre and 1 point on a share nine times in ten, but another choice of orbitals often changes a share by 10 to 60% of itself, and typically moves a centre by 0.1 eV, or by 0.3 for an early metal's d and 0.7 for a metal's p."}, "notes": ["Our DFT code projects the states on free atoms' orbitals, made orthogonal by Löwdin's method, and our own script averages over energy, so counts and shares are approximate.", "A shell's centre is the mean energy of the middle 80% of its filled states, over all its element's atoms, and its marks are the means around their 10% and 90% points. Its count includes its share of the bonds, so a formally empty shell has one too.", "Energies are from the Fermi level, and states are counted down to −12 eV, or −17 for Se 4p and S 3p. A shell may have gaps between its marks, so its centre is a mean and needn't be a level. Weight in a distant band can pull a mark far out, and the centre too.", "Densities of states are of both spins, and are converged to about 5%, except beside narrow peaks and in dips. Those at the Fermi level are averaged over about 0.1 eV, so beside a steep edge they take in its tail.", "The rest of the states lies in shells that aren't named, such as most elements' outer s, or in no orbital, as between the atoms. Most metals' empty p shells aren't projected on, so their neighbours' counts and shares take in part of that weight.", "These states are calculated without spin–orbit coupling, which would split Se 4p."], "structure": {"cell": {"a": 7.252, "b": 6.307, "c": 6.265}, "sites": [["Cu", "2a", 0, 0.1645, 0], ["Cu", "2a", 0, 0.8147, 0.4804], ["Cu", "4b", 0.239, 0.6594, 0.9803], ["Se", "2a", 0, 0.163, 0.6236], ["S", "2a", 0, 0.8316, 0.1252], ["S", "4b", 0.2494, 0.3343, 0.1241]], "relaxed_in": "r²SCAN", "starting_structure": "a calculated one from the Alexandria database"}, "values": {"filled_shells": {"Cu 3d": {"electrons_per_atom": 9.5, "centre_eV": -2.7, "lower_mark_eV": -4.3, "upper_mark_eV": -1.1}, "Se 4p": {"electrons_per_atom": 4.7, "centre_eV": -3.06, "lower_mark_eV": -5.3, "upper_mark_eV": -0.4}, "S 3p": {"electrons_per_atom": 4.8, "centre_eV": -3.55, "lower_mark_eV": -5.4, "upper_mark_eV": -0.5}}, "states_at_the_fermi_level_per_eV_per_atom": 0.75, "mean_states_per_eV_per_atom_in_ranges_from_the_fermi_level": {"−1.5 to 0 eV": 0.96, "−0.3 to 0 eV": 0.86, "0 to 0.3 eV": 0.69, "0 to 1.5 eV": 0.33}, "shares_at_the_fermi_level_percent": {"S 3p": 41, "Cu 3d": 38, "Se 4p": 17, "the rest": 4}, "states_at_the_fermi_level_per_eV_per_atom_of_its_element": {"Cu 3d": 0.57, "Se 4p": 1.02, "S 3p": 0.81}}, "ground_state": {"method": "r²SCAN", "program": "our DFT code", "energy_above_hull_meV_per_atom": 33, "magnetic_order": "none"}, "notes_on_the_results": {"notes": ["Within 1.5 eV of the Fermi level the density of states, per eV and atom and averaged over about 0.1 eV, is highest (1.17) at −0.55 eV. It stays above half of that from −2.93 to +0.33 eV, which reaches beyond those 1.5 eV. Within 1.5 eV of the Fermi level it is lowest (0.001) at the upper end of that range."]}, "run_times": {"this_property": ["Our DFT code, r²SCAN single point with density of states (16 atoms, 180 k-points, 1,089-point k-mesh for the density of states): 90 s on 16 vCPUs (AMD EPYC)."]}}